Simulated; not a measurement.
{"property": "capture of carriers at a defect's level", "host": "β-Ga₂O₃", "formula": "Ga2O3", "space_group": "C2/m", "defect": "As on a site of O", "symbol": "As_O", "level": "(+3/+2)", "lies_on": "site 1 of O's 3 kinds (3 Ga at a mean 1.91 Å in the crystal)", "method": "Every value is calculated by DFT, and not measured, in our plane-wave PAW DFT code. Each is under its method's name: the screened hybrid HSE06; DD-r²SCAN, which is r²SCAN with a share of 1/ε∞ = 0.265 of unscreened exact exchange; the middle-range hybrid HISS; or plain r²SCAN, whose gap is too narrow. The cell has 170 sites, on r²SCAN's lattice, with one mean-value k-point and smooth cutoffs centred on 510 eV (HSE06 and HISS) and 540 eV (DD-r²SCAN and r²SCAN). Each charge's start came from a search of many sites, shapes and spins in r²SCAN and HSE06. HSE06 relaxed those starts. To find two states that a downhill path joins, one charge's structure is then given the other charge and relaxed. Each method relaxed both states at those spins, and followed each along the line through the minima, with closed shells kept unpolarised. Lower electronic states were searched for at both minima's structures, and not at the other points. The points take a looser SCF tolerance than the default, which moved a test's energy by under 0.2 meV. Where the carrier leaves its orbital on the defect, the difference of the two curves is extended as a straight line. Levels have Kumagai and Oba's correction (Phys. Rev. B 89, 195205), and count from that method's own band edges. The ions beyond the cell are added, as a second vibration that a point charge displaces, to the relaxation energies, Huang–Rhys factors, light, barriers and cross-sections. Cross-sections follow Alkauskas, Yan and Van de Walle (Phys. Rev. B 90, 075202), on each method's anharmonic curves. All take HSE06's electron–phonon coupling with the bands within 26 meV of the edge, uncorrected for the cell's charge, and a point charge's Sommerfeld factor at HSE06's harmonic mean mass. That analysis is by our own code. There is no spin–orbit coupling, dispersion term, vibrational entropy or narrowing of the gap by vibrations.", "lab_check": {"result": "This kind missed most of the marks that were set before it was compared with measurements. Only its levels passed. The figures are HSE06's, mostly for Si, Ge and GaN, and no gate oxide or silicon nitride was checked.", "levels": "Passed in HSE06 and DD-r²SCAN, and missed in the other two. 55 of 57 were found, and missed by 0.13 eV on average (10% of the gap), and by up to 0.67. DD-r²SCAN's missed by 0.13, HISS's by 0.18 and r²SCAN's by 0.28. Differences within a host missed by 0.14 eV, which is 90% of their mean size, though those over 0.2 eV had the right sign in 93% of pairs. The only three in oxides (Ga₂O₃ and ZnO) were all about 0.4 eV too shallow (34 to 71% of their depth). HSE06's gaps of GaN and AlN are 8% too narrow, and the other hybrids' 5 to 16% too wide. Oxides' gaps may be further off.", "relaxation_energies": "Missed. 20 were too large by 0.17 eV on average (53% of the measured mean), as an offset and not a factor, and the other hybrids' were larger still. In GaN about 0.07 eV of that comes from how the measured ones are defined. Changes within a host were good to 28%, and those over 0.1 eV had the right sign in 96% of pairs. Ten phonon energies were 37% too low, largely as they leave out the ions beyond the cell.", "light": "Missed. All 16 energies were too low, by 0.45 eV on average (17%; DD-r²SCAN's missed by 12% and HISS's by 11%) and by up to 1.3 in ZnO, though changes over 0.2 eV within a host all had the right sign. Ten widths in GaN were within 11% on average, but their order was unreliable.", "cross_sections": "Missed badly. 30 of 44 got a value. The 16 that release under three times their relaxation energy were off by a median factor of 10, and by up to 10⁵. The other 14 were off by a median factor of about 6,000, and by up to 10¹⁰ or more, nearly all too low, as were all 7 at attractive centres.", "barriers": "Missed. The cross-sections' own had a value for only 11, which missed by 0.02 eV on average, or as much as their size. Of the 16 classical barriers on the curves, 8 were under 0.1 eV, and the rest were 0.12 to 2.3 eV. So a high barrier or a small cross-section here doesn't show that the real capture is slow."}, "known_error": "A random sample, of 69 levels of 25 defects, was repeated in HSE06 in a cell about twice as large, at one k-point. In gaps over 2 eV the levels moved by 0.3% of the gap on average, the relaxation energies by 1.5% of their mean and the barriers by 5% of theirs. In narrower gaps those were 1.3%, 7% and 27%, the last mostly in a few cases. Cross-sections typically moved under twofold, but at worst by over 10⁵ (in Ge). By the later, fuller set of those repeats, about one in nine distances between the minima, and one in seven Huang–Rhys factors, moved by 10% or more. Searching 26 crossings in all coordinates changed their barriers by about 20% of their mean, and lowered 5 by over 0.1 eV. In a small cell, VASP's HSE06 repeated 172 sums of the two relaxation energies to 0.3% of their mean in the wider gaps, and to 0.5% in the narrower. In one more it ended in another electronic state, and was 55% higher. A barrier that rests on an extended curve is rough. Searching 47 defects again, with three times the random moves, found a state that was over 0.1 eV lower at 5 of their 154 stable charges (3%), all in oxides.", "definitions": "Q is the mass-weighted distance along the straight line from the higher charge's minimum (x = 0) to the lower's (x = 1). A charge's relaxation energy is its energy at the other's structure above its own minimum. Its phonon energy is from the cell's curvature along Q about that minimum, and its Huang–Rhys factor counts the phonons in its relaxation. A barrier on the curves is the least classical energy at which the two states meet, with the carrier at its band's edge. Tunnelling or a crossing off the line can make a real activation energy far lower, and a repulsive centre's field adds to it. Marcus's is (released − λ)²/4λ, for the mean relaxation energy λ, where the two are within twofold. A capture is inverted if it releases more than the final charge's relaxation energy. Light's energies are vertical ones, between the level and that band's edge. They're given where they lie in the gap and both charges keep the carrier on the defect, and don't show that it glows. A width is at half height, for a Gaussian. It takes one vibration along the line for all those in the cell, and so is narrower than they would give wherever soft and stiff ones both take part. A cross-section is for direct capture by many phonons alone, into one final structure, and is the coefficient over √(3kT/m), with the density-of-states mass. It leaves out capture through excited or hydrogen-like states, other vibrations, Auger capture and light, so a real one can be far larger. The carrier is taken to be in its band, though many oxides trap holes by themselves. A host's atom between the sites, with an empty site beside it, has sometimes just swung aside by about 1 Å, with its bonds whole. A small v is a vacancy.", "notes_with_values_in_HSE06_unless_they_name_another_method": ["In this host HSE06 traps a hole with no defect, about 0.24 eV from its band's edge. So a defect binds one only by as much as its level is deeper than that.", "Some of these results are doubtful; see the notes after them."], "band_gap_eV": {"HSE06": 4.21, "DD-r²SCAN": 5.54, "HISS": 5.39, "r²SCAN": 3.02}, "level_above_valence_band_eV": {"HSE06": 2.55, "DD-r²SCAN": 3.15, "HISS": 3.18, "r²SCAN": 1.55}, "distance_between_the_minima_u½Å": {"HSE06": 5.05, "DD-r²SCAN": 5.51, "HISS": 5.59, "r²SCAN": 4.94}, "longest_move_of_an_atom_Å": {"HSE06": 0.44, "DD-r²SCAN": 0.47, "HISS": 0.49, "r²SCAN": 0.42}, "part_of_each_relaxation_energy_from_ions_beyond_the_cell_eV": 0.3, "states": [{"charge": 3, "net_spin_μB": 0, "structure_in_HSE06": "One As lies between the sites, with 2 O at 1.84 Å and 1 Ga at 2.34 Å. A 3-fold site of O is empty, 1.05 Å from the As.", "relaxation_energy_eV": {"HSE06": 1.98, "DD-r²SCAN": 2.13, "HISS": 2.22, "r²SCAN": 1.71}, "phonon_energy_meV": {"HSE06": 45, "DD-r²SCAN": 47, "HISS": 48, "r²SCAN": 42}, "Huang_Rhys_factor": {"HSE06": 41.0, "DD-r²SCAN": 43.0, "HISS": 44.0, "r²SCAN": 37.0}}, {"charge": 2, "net_spin_μB": 1, "structure_in_HSE06": "One As lies 0.74 Å from a 3-fold site of O, with 1 O at 1.83 Å and 2 Ga at 2.31 to 2.48 Å. Of the host's other atoms, these have drawn apart: Ga–O from 1.94 to 2.71 Å.", "relaxation_is_a_rough_one_from_an_extended_curve_in": "HSE06 and r²SCAN", "relaxation_energy_eV": {"HSE06": 1.86, "DD-r²SCAN": 1.99, "HISS": 2.06, "r²SCAN": 1.76}, "phonon_energy_meV": {"HSE06": 27, "DD-r²SCAN": 28, "HISS": 28, "r²SCAN": 27}, "Huang_Rhys_factor": {"HSE06": 61.0, "DD-r²SCAN": 65.0, "HISS": 66.0, "r²SCAN": 58.0}}], "electron_capture": {"reaction": "As_O(+3) + e⁻ → As_O(+2)", "centre": "attractive", "energy_released_eV": {"HSE06": 1.66, "DD-r²SCAN": 2.39, "HISS": 2.21, "r²SCAN": 1.47}, "barrier_rests_on_an_extended_curve_in": "HSE06, DD-r²SCAN, HISS and r²SCAN", "barrier_on_the_curves_eV": {"HSE06": 0.01, "DD-r²SCAN": 0.02, "HISS": 0.0, "r²SCAN": 0.02}, "Marcus's_barrier_eV": {"HSE06": 0.01, "DD-r²SCAN": 0.01, "HISS": 0.0, "r²SCAN": 0.01}, "emitted_light_eV": {"DD-r²SCAN": 0.4, "HISS": 0.15}, "absorbed_light_that_frees_the_carrier_eV": {"HSE06": 3.64, "DD-r²SCAN": 4.52, "HISS": 4.43}, "doubts_on_the_cross_section": "A value over 1.6e-13 cm² passes what s-wave scattering allows at 300 K, so it only shows that the capture is very fast.", "direct_multiphonon_cross_section_at_300_K_cm²": {"HSE06": 1.6e-13, "DD-r²SCAN": 1.2e-13, "HISS": 2.4e-13, "r²SCAN": 1.1e-13}, "its_range_among_the_hybrids_in_decades": 0.3, "in_HSE06": {"coupling_eV_per_u½Å": 0.017, "coupling_taken_at": "As_O(+2)", "Sommerfeld_factor_at_300_K": 23.0, "coefficient_at_300_K_cm³_per_s": 3.6e-06, "cross_section_cm²": {"150 K": 3.4e-13, "450 K": 9.7e-14}, "its_activation_energy_near_300_K_eV": -0.03}}, "hole_capture": {"reaction": "As_O(+2) + h⁺ → As_O(+3)", "centre": "repulsive", "energy_released_eV": {"HSE06": 2.55, "DD-r²SCAN": 3.15, "HISS": 3.18, "r²SCAN": 1.55}, "barrier_on_the_curves_eV": {"r²SCAN": 0.01}, "Marcus's_barrier_eV": {"HSE06": 0.05, "DD-r²SCAN": 0.14, "HISS": 0.13, "r²SCAN": 0.0}, "emitted_light_eV": {"HSE06": 0.57, "DD-r²SCAN": 1.02, "HISS": 0.96}, "its_width_at_0_K_eV": {"HSE06": 0.45, "DD-r²SCAN": 0.43, "HISS": 0.43}, "absorbed_light_that_frees_the_carrier_eV": {"DD-r²SCAN": 5.14, "HISS": 5.24}, "doubts_on_the_cross_section": "In HSE06 and HISS the curves cross close to the minimum at which the coupling was taken, where a coupling that is linear in the move vanishes, so the cross-section may be off tenfold or more, mostly by being too small. A point charge overstates the repulsion of so heavy or weakly screened a carrier.", "direct_multiphonon_cross_section_at_300_K_cm²": {"HSE06": "under 1e-24", "DD-r²SCAN": "under 1e-24", "HISS": "under 1e-24"}, "in_HSE06": {"coupling_eV_per_u½Å": 0.0069, "coupling_taken_at": "As_O(+2)", "Sommerfeld_factor_at_300_K": 2.8e-09}}, "agreement_between_methods": {"the_level_lies": {"in the gap's upper half": "HSE06, DD-r²SCAN, HISS and r²SCAN"}, "the_lower_barrier_on_the_curves_is": {"the electron's": "HSE06, DD-r²SCAN and HISS", "neither, within 0.05 eV or both too high": "r²SCAN"}, "the_electron's_capture_is": {"not inverted": "HSE06 and r²SCAN", "inverted": "DD-r²SCAN and HISS"}, "the_hole's_capture_is": {"inverted": "HSE06, DD-r²SCAN and HISS", "not inverted": "r²SCAN"}, "range_of_λ_among_the_hybrids_as_percent_of_its_mean": 11}, "atoms_in_HSE06": {"orbital_that_takes_the_carrier": "By Löwdin's projections at x = 0.5 and one k-point, which can make like atoms differ, it has 48% on As1 (mostly p), 14% on O2 (mostly p) and 8% on Ga2 (mostly p), and 2% on the half of the atoms that is furthest from the defect.", "bonds_and_near_distances_that_change_most_Å_from_+3_to_+2": ["O2–As1 1.838 → 2.670", "O2–Ga5 2.498 → 1.961", "Ga2–As1 2.885 → 2.482", "Ga4–O2 2.164 → 1.963", "Ga5–O5 1.937 → 2.037", "O4–Ga4 1.940 → 2.032"], "columns": "atom | place at x = 0, in Å from the defect's middle | move to x = 1, in Å | moments at x = 0 and 1, in μB | Bader charges likewise", "nearest_atoms": ["As1 | 0.46 0.01 -0.26 | -0.32 -0.23 0.12 | 0.00 0.51 | 0.73 0.23", "O1 | 1.68 -1.26 -0.76 | -0.05 0.13 0.10 | 0.00 0.05 | -1.27 -1.26", "O2 | 1.69 1.27 -0.77 | 0.27 0.27 -0.22 | 0.00 0.07 | -1.27 -1.32", "Ga1 | -0.88 1.67 1.68 | 0.04 0.00 -0.04 | 0.00 0.03 | 1.98 1.97", "Ga2 | -0.87 -1.67 1.69 | 0.01 0.00 -0.06 | 0.00 0.07 | 1.98 1.90", "Ga3 | -1.06 -0.01 -2.04 | -0.04 -0.01 -0.04 | 0.00 0.02 | 1.76 1.77", "Ga4 | 2.39 -0.01 -2.36 | -0.05 0.10 0.12 | 0.00 0.01 | 2.04 2.05", "O3 | -0.47 -2.97 0.30 | -0.01 -0.10 -0.02 | 0.00 0.06 | -1.32 -1.32", "O4 | 2.51 -1.56 -3.52 | -0.01 0.03 0.06 | 0.00 0.00 | -1.34 -1.34", "Ga5 | 2.30 3.16 -2.29 | -0.01 -0.08 0.13 | 0.00 0.00 | 2.04 2.05", "O5 | 2.46 4.58 -3.59 | 0.01 -0.02 0.05 | 0.00 0.00 | -1.35 -1.34"]}, "curves_in_HSE06": {"columns": "x | Q in u½Å | the cell's energy in eV above its own minimum, of As_O(+3) | of As_O(+2). Brackets mark a point that the curve leaves out, as one charge's electrons are changing their state there or before it, and a dash one that wasn't obtained.", "points": ["-0.47 | -2.35 | 2.677 | (4.161)", "-0.37 | -1.89 | 1.456 | (2.936)", "-0.27 | -1.36 | 0.622 | (2.094)", "-0.21 | -1.05 | 0.335 | (1.801)", "0.00 | 0.00 | 0.000 | (1.430)", "0.25 | 1.26 | 0.244 | 0.874", "0.50 | 2.52 | 0.708 | 0.420", "0.75 | 3.79 | 1.196 | 0.117", "1.00 | 5.05 | 1.680 | 0.000", "1.28 | 6.47 | 2.354 | 0.217", "1.45 | 7.34 | 2.967 | 0.647", "1.63 | 8.22 | 3.911 | 1.454", "1.79 | 9.04 | 5.211 | 2.661"]}, "host_crystal": {"primitive_cell_Å": ["0.0000 3.0398 0.0000", "-1.3888 0.0000 5.6410", "6.1283 -1.5199 0.0022"], "supercell_matrix": [[-2, -2, -1], [-4, 1, 0], [1, -1, -2]], "nearest_image_Å": 12.6, "means_over_directions_in_r²SCAN": {"optical_permittivity": 3.78, "static_permittivity": 11.0, "mean_longitudinal_optical_phonon_meV": 80}, "masses_of_one_band_and_valley_in_HSE06": {"electron": {"density_of_states": 0.27, "harmonic_mean": 0.27}, "hole": {"density_of_states": 3.7, "harmonic_mean": 3.6}}}, "notes_on_the_results": {"notes_with_values_in_HSE06_unless_they_name_another_method": ["This As_O(+3) lies 0.09 eV above the lowest that was found at that charge, which lies on site 2 of O's 3 kinds (4 Ga at a mean 2.01 Å in the crystal). The level between the two charges' lowest states, which needs a change of site, is at 2.64 eV from the valence band's edge.", "In As_O(+3), As has left its site.", "At the other charge's structure As_O(+3) has a lower electronic state than the one whose values are given: by 0.06 eV in DD-r²SCAN (net spin 0 μB).", "As_O(+2) is never the lowest charge (a negative U), by at least 0.36 eV: +3 and +1 are equal at 2.28 eV from the valence band's edge, though their lowest states and its own aren't all on one kind of site.", "In DD-r²SCAN and HISS the carrier changes its orbital on the defect between the minima. The curves keep to one orbital, so barriers beyond that change are less sure."]}, "run_times": ["HSE06 relaxation and search for lower electronic states in our DFT code, 3 runs (170 atoms): 19 to 44 s each on one H200.", "HSE06 relaxation and search for lower electronic states in our DFT code (170 atoms): 24 s on one H100.", "HSE06 in our DFT code: both charges' relaxations, the points of both curves, and the searches for lower electronic states (170 atoms): 195 s on one H200.", "HSE06 relaxation of the perfect supercell, and band edges in the primitive cell, in our DFT code (170 atoms): 19 s on one H200.", "HSE06 electron–phonon couplings with the band edges in our DFT code (170 atoms): 99 s on one H200.", "DD-r²SCAN in our DFT code: both charges' relaxations, the points of both curves, and the searches for lower electronic states (170 atoms): 283 s on one H100.", "DD-r²SCAN relaxation of the perfect supercell, and band edges in the primitive cell, in our DFT code (170 atoms): 17 s on one H200.", "HISS in our DFT code: both charges' relaxations, the points of both curves, and the searches for lower electronic states (170 atoms): 239 s on one H200.", "HISS relaxation of the perfect supercell, and band edges in the primitive cell, in our DFT code (170 atoms): 51 s on one H200.", "r²SCAN in our DFT code: both charges' relaxations, the points of both curves, and the searches for lower electronic states (170 atoms): 1,264 s on 32 vCPUs (Intel Xeon).", "r²SCAN relaxation of the perfect supercell, and band edges in the primitive cell, in our DFT code (170 atoms): 20 s on 32 vCPUs (AMD EPYC)."]}